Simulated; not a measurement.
{"formula": "Ba3Ho2Cu2PtO10", "space_group": "C2/m", "property": "magnetic ground state among collinear orders", "method": {"name": "r²SCAN", "program": "our DFT code", "known_error": "On insulators without a U in our tests, it told rightly whether a magnet has a net moment or is an antiferromagnet in 124 of 135, missed measured ordered moments by 0.4 μB on average, and gave an order to 9 of 22 that really have none. Its competing phases and elements may have used one too. Put on one zero, their energies agreed within 0.13 meV per atom in nine of ten, but about one magnetic run in fifty ended in another state."}, "notes": ["The moments are spins alone, and a site's is that within a sphere whose radius is about 0.4 of its atom's shortest bond.", "A label such as O2 counts that element's sites, in the structure's order.", "The values with spin–orbit coupling rest on a further run, with no atom moved and the spins started along c. All the others leave it out. That run, and the one without it on the same k-points, are VASP's in r²SCAN, since our DFT code can't add it with our PAW files that hold 4f electrons in the core. VASP's hold them there too.", "Ho is calculated as trivalent, with its 4f electrons held in the core, so their moment and levels are left out. Its PAW file is pslibrary's, regenerated with an added f projector that was set by agreement with VASP.", "The ground state's values with spin–orbit coupling are our DFT code's without it, plus the changes that VASP finds in r²SCAN, since our DFT code can't add it with our PAW files that hold 4f electrons in the core."], "caution": "Some of these results are doubtful; see the notes after them.", "values": {"magnetic_order_without_4f_moments": "antiferromagnetic", "kind_of_order_is_decided_in_this_method": true, "net_moment_without_4f_moments_μB_per_formula_unit": 0.0, "site_moments_without_4f_moments_μB": {"Cu": [0.61, -0.61], "O2": [0.09, -0.09], "O3": [0.1, -0.1]}, "with_spin_orbit": {"sizes_of_spin_moments_without_4f_moments_μB": {"Cu": 0.61}}, "without_it_on_the_same_k_points": {"sizes_of_spin_moments_without_4f_moments_μB": {"Cu": 0.61}}, "list_of_orders": [{"order": "the ground state's order (spins opposed in all of the Cu–Cu pairs at 3.19 Å, all at 5.46 Å, none at 5.81 Å and all at 5.86 Å)", "energy_meV_per_magnetic_atom": -4.3}, {"order": "spins opposed in all of the Cu–Cu pairs at 3.19 Å, all at 5.46 Å, all at 5.81 Å and half at 5.86 Å", "energy_meV_per_magnetic_atom": -3.4}, {"order": "spins opposed in all of the Cu–Cu pairs at 3.19 Å, none at 5.46 Å, none at 5.81 Å and none at 5.86 Å", "energy_meV_per_magnetic_atom": -3.1}, {"order": "spins opposed in none of the Cu–Cu pairs at 3.19 Å, all at 5.46 Å, none at 5.81 Å and none at 5.86 Å", "energy_meV_per_magnetic_atom": -2.7}, {"order": "parallel spins", "energy_meV_per_magnetic_atom": 0}]}, "structure": {"cell": {"a": 12.441, "b": 5.807, "c": 7.375, "beta": 105.6}, "sites": [["Ba", "2a", 0, 0, 0], ["Ba", "4i", 0.1525, 0, 0.538], ["Ho", "4i", 0.311, 0, 0.1259], ["Cu", "4i", 0.4101, 0, 0.7995], ["Pt", "2d", 0, 0.5, 0.5], ["O", "4i", 0.333, 0, 0.4508], ["O", "8j", 0.0179, 0.2806, 0.7198], ["O", "8j", 0.1836, 0.2712, 0.1269]], "relaxed_in": "r²SCAN", "starting_structure": "a calculated one from the Materials Project"}, "ground_state": {"method": "r²SCAN", "program": "our DFT code", "energy_above_hull_meV_per_atom": 0}, "notes_on_the_results": {"notes": ["By their coarse meshes of k-points, the list's energies can be several meV off.", "Spins are opposed in all of the Cu–Cu pairs at 3.19 Å. The spins form alternating (001) layers, 2.9 to 4.3 Å apart.", "This is the lowest state found from 13 collinear starts. The list's distances and energies, per Cu, are from rougher runs with fewer k-points, on the structure relaxed from parallel spins. With the full k-points, and relaxed only where that promised a gain, this state lies 4.3 meV per Cu below parallel spins. Relaxing this order promised next to no gain, so its structure is the one to which the parallel start relaxed. The list leaves out further states, from −2.4 up.", "Without a U, the gap in r²SCAN of a compound with moments on an open d shell can be several times too narrow."]}}